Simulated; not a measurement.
{"subject": "A step of wet etching: the Si–N bond of SiCl(OH)₂–NHSiH₃, attacked in water by OH⁻, with 3 further water molecules", "context": "The cluster is a free molecule that stands for one site of nitride with leftover Cl, with no lattice to hold it. The etchant is met in TMAH, KOH and ammonia baths. Clusters and etchants are crossed systematically, so this needn't be a workable etch, and one step's rate isn't a film's etch rate.", "cluster_smiles": "O[Si:1](O)(Cl)[NH:2][SiH3]", "etchant_smiles": "[OH-:3]", "numbered_atoms": "1 is the centre, 2 leaves it, and 3 or an atom like it attacks. Protons on N, O, S and halogens are free to move, so the names are of the starting forms.", "total_charge": -1, "method": {"search": "A learned potential (OrbMol-v2), with a correction for the solvent that we fitted to DFT, searched at random for the complexes, intermediates and saddles, with protons passing directly or by way of the other molecules. It kept only paths on which the named etchant breaks the named bond, though a water may bind the centre too, and which leave the cluster's other bonds whole. So an attack by another of the molecules, on another bond or on a capping group may be faster. Most of that search ran on a quicker network that we taught to copy the potential, which then refined the lowest. All structures are closed shells, so no path by way of radicals, or of the solid's own electrons and holes, was searched.", "structures_and_vibrations": "B3LYP-D4 in PySCF, in a C-PCM continuum of water with SMD's radii (but at least 2 Å for metals), then converged the lowest candidates, followed each saddle downhill to both its ends by relaxations in short steps, and gave the vibrations, by differences of its forces. Its basis is def2-SVP on H to F, and def2-TZVP on heavier atoms without the main groups' f functions, with diffuse functions on N, chalcogens and halogens. Every structure, vibration and energy here is from DFT or beyond. ", "energies": "Final energies are single points by PySCF, in the def2-TZVPD basis with density fitting, in SMD's continuum of water at 25 °C, with SMD18's radii for Br and I and at least 2 Å for each metal. Elements past Kr have def2's scalar-relativistic core potentials, and there is no other relativity, no spin–orbit coupling and no counterpoise correction. The second continuum is C-PCM, with 1.2 times the van der Waals radii (1.32 Å for H, and at least 2.4 Å for metals) and no surface tensions. The values in a vacuum are on the same structures. There most ions with two or more negative charges don't bind their last electrons, which only the basis holds in. CCSD(T) is a composite estimate of its basis limit in a vacuum, with ωB97M-V's solvation energy added: Hartree–Fock in quadruple zeta, MP2's correlation extrapolated from triple and quadruple zeta (both by PySCF), and Psi4's DLPNO-CCSD(T) less its local MP2 in triple zeta, with its normal cut-offs, but for a tight one on pairs and looser ones on triples. The bases are jun-cc-pV(n+d)Z for H, B to F and Al to Cl, cc-pwCVnZ for the d block, and aug-cc-pwCVnZ less its highest diffuse shell for the heavier p block, with core potentials from Cu on. The d block's outer cores and the heavier p block's d shells are correlated, and other cores are frozen. On 14 small reactions of ours, the local approximation was 0.014 eV (0.6% of their mean size) from canonical CCSD(T) on average, and at most 0.04 eV (3%), and bound every complex a little too weakly.", "charges_and_bond_orders": "Charges, Wiberg's bond orders (both in intrinsic atomic orbitals) and frontier levels are ωB97M-V's in SMD. Atoms are numbered by their lines in that point's own structure, and angles are in degrees.", "free_energies": "A free energy adds to each method's energy the zero-point and thermal terms of a rigid rotor and harmonic oscillator, with Grimme's free-rotor entropy for soft modes, at 1 mol/L. Each state is the lowest arrangement that was found for it, with no symmetry number or entropy of conformers, so values are for one bond. Changes of conformer and of hydrogen bonds, the moves of protons away from an intermediate's centre or within the reactants' and products' complexes, and a metal's uptake of water are all taken to be fast.", "barriers_and_rates": "The barrier is the largest rise in free energy along the path, from the separate reactants, their complex, or any intermediate that is reached before that rise's top. B3LYP-D4, with estimated thermal terms, judges which minima off the path are so reached. But where such a minimum seemed deep enough to raise the barrier, and its way in lay within about 30 kJ/mol of that top, ωB97M-V at 25 °C settles it for all methods. Every method's barrier is along the path that is lowest by ωB97M-V, which needn't be its own lowest. Rates are Eyring's, with no tunnelling or recrossing. The continuum is that of pure water at 25 °C at every temperature, which is a rough stand-in for a hot or concentrated bath, and its own entropy is counted in the energy. Bringing molecules together costs a gas's entropy here, so a barrier from the separate reactants probably grows too fast with temperature, by roughly 15 kJ/mol in 100 K, and these rates give no reliable activation energy."}, "known_errors": "These calculations missed their check against measurements, in every method. On 31 measured rates of molecules in water, ωB97M-V's barriers are 13 kJ/mol (17%) off on average, which is over a hundredfold in rate. It orders 49 of 53 clearly different pairs of molecules' rates rightly, but its differences are about as far off as the measured ones are large. Against 19 etch rates of Si, Ge and their compounds, each taken as one site's barrier, it's 27 kJ/mol (30%) off, and orders only 16 of 21 clear pairs rightly, so it doesn't predict selectivities. Its 22 activation energies are 30 kJ/mol (51%) too low on average. No molecule tested an oxidation, fluoride's attack on Si, or any bond of Si or Ge but Si–O, and nothing tested HfO₂, ZrO₂, a low-k film or any III–V compound but AlN. For Si–N bonds, ωB97M-V's barriers are 38 kJ/mol (40%) too low on average against six etch rates of silicon nitride, and they wrongly make it faster than silica in dilute HF. Water's own path also runs in such a bath, so a barrier above water's doesn't mean that this etchant slows the step. In our own tests, three new searches in place of the one, with an earlier and less thorough way of following them up, moved 102 barriers by 4 kJ/mol (6%) on average, 13 of them by over 10, and by at most 26. Converging and vibrating the structures again in a triple-zeta basis on every atom moved 21 smaller cases' barriers by 1.2 kJ/mol (1.4%) on average, and by at most 4. The forces leave out the grid's response. Adding it, on a finer grid, moved 34 structures' free energies by 0.3 kJ/mol on average (0.4% of a typical barrier), and by at most 3.", "separate_reactants": {"about": "The zero of every level is the cluster alone at 1 mol/L, and the etchant together with its waters at 1 mol/L, each in the continuum.", "cluster": {"centre": "Si2", "centre's_charge": 1.75, "centre's_neighbours": [{"atoms": "Si2–N5", "group": "NH(Si), which leaves", "length_ang": 1.688, "bond_order": 0.81, "charge": -1.21, "hydrogen_bonds_accepted": 0}, {"atoms": "Si2–O1", "group": "OH", "length_ang": 1.632, "bond_order": 0.75, "charge": -0.9, "hydrogen_bonds_accepted": 0, "angle_from_the_leaving_atom": 106}, {"atoms": "Si2–O3", "group": "OH", "length_ang": 1.631, "bond_order": 0.77, "charge": -0.9, "hydrogen_bonds_accepted": 0, "angle_from_the_leaving_atom": 108}, {"atoms": "Si2–Cl4", "group": "Cl", "length_ang": 2.092, "bond_order": 0.81, "charge": -0.4, "hydrogen_bonds_accepted": 0, "angle_from_the_leaving_atom": 114}], "highest_filled_eV": -10.104, "lowest_empty_eV": 0.615}, "etchant_with_its_waters": {"molecules": "OH⁻ + 3 H₂O", "highest_filled_eV": -9.85}}, "mechanism": "associative: the centre takes a new group, and the bond breaks afterwards", "lowest_path_found": [{"point": "the reactants' complex", "molecules": "Si₂H₅NO₂Cl⁻ + 4 H₂O", "free_energy_at_25_C_kJ_per_mol": {"ωB97M-V": -21.4, "PBE0-D3(BJ)": -23.7, "r²SCAN-D4": -26.8, "LC-ωPBE-D3(BJ)": -15.4, "CCSD(T)": -20.7, "ωB97M-V in C-PCM": -26.7}, "energy_without_thermal_terms_by_ωB97M-V_kJ_per_mol": -98.7, "centre": "Si2", "centre's_charge": 1.68, "centre's_neighbours": [{"atoms": "Si2–N5", "group": "NH(Si), which leaves", "length_ang": 1.72, "bond_order": 0.74, "charge": -1.21, "hydrogen_bonds_accepted": 0}, {"atoms": "Si2–O1", "group": "O", "length_ang": 1.581, "bond_order": 0.99, "charge": -1.08, "hydrogen_bonds_accepted": 2, "angle_from_the_leaving_atom": 115}, {"atoms": "Si2–O3", "group": "OH", "length_ang": 1.646, "bond_order": 0.73, "charge": -0.95, "hydrogen_bonds_accepted": 0, "angle_from_the_leaving_atom": 105}, {"atoms": "Si2–Cl4", "group": "Cl", "length_ang": 2.138, "bond_order": 0.73, "charge": -0.45, "hydrogen_bonds_accepted": 0, "angle_from_the_leaving_atom": 107}]}, {"point": "saddle 1", "what": "Between the two ends of its descents, Si2–O10 forms and H12 moves from O10 to O3.", "unstable_mode_per_cm": "147i", "that_mode_mostly_changes": ["Si2–O10", "O10–H12"], "free_energy_at_25_C_kJ_per_mol": {"ωB97M-V": 36.2, "PBE0-D3(BJ)": 40.1, "r²SCAN-D4": 34.9, "LC-ωPBE-D3(BJ)": 43.0, "CCSD(T)": 39.3, "ωB97M-V in C-PCM": 32.0}, "energy_without_thermal_terms_by_ωB97M-V_kJ_per_mol": -37.8, "centre": "Si2", "centre's_charge": 1.71, "centre's_neighbours": [{"atoms": "Si2–N5", "group": "NH(Si), which leaves", "length_ang": 1.716, "bond_order": 0.76, "charge": -1.19, "hydrogen_bonds_accepted": 1}, {"atoms": "Si2–O1", "group": "OH", "length_ang": 1.646, "bond_order": 0.74, "charge": -0.91, "hydrogen_bonds_accepted": 0, "angle_from_the_leaving_atom": 116}, {"atoms": "Si2–O3", "group": "OH", "length_ang": 1.643, "bond_order": 0.75, "charge": -0.92, "hydrogen_bonds_accepted": 0, "angle_from_the_leaving_atom": 117}, {"atoms": "Si2–Cl4", "group": "Cl", "length_ang": 2.113, "bond_order": 0.77, "charge": -0.41, "hydrogen_bonds_accepted": 0, "angle_from_the_leaving_atom": 103}, {"atoms": "Si2–O10", "group": "OH", "length_ang": 2.58, "bond_order": 0.14, "charge": -0.93, "hydrogen_bonds_accepted": 2, "angle_from_the_leaving_atom": 83}], "other_changing_bonds": [{"atoms": "O10–H12", "length_ang": 1.912, "bond_order": 0.06}]}, {"point": "intermediate 1", "what": "an adduct", "molecules": "Si₂H₇NO₃Cl⁻ + 3 H₂O", "free_energy_at_25_C_kJ_per_mol": {"ωB97M-V": -30.9, "PBE0-D3(BJ)": -19.6, "r²SCAN-D4": -23.1, "LC-ωPBE-D3(BJ)": -20.3, "CCSD(T)": -31.0, "ωB97M-V in C-PCM": -35.4}, "energy_without_thermal_terms_by_ωB97M-V_kJ_per_mol": -107.8, "centre": "Si2", "centre's_charge": 1.76, "centre's_neighbours": [{"atoms": "Si2–N5", "group": "NH(Si), which leaves", "length_ang": 1.735, "bond_order": 0.75, "charge": -1.18, "hydrogen_bonds_accepted": 1}, {"atoms": "Si2–O1", "group": "OH", "length_ang": 1.671, "bond_order": 0.71, "charge": -0.91, "hydrogen_bonds_accepted": 0, "angle_from_the_leaving_atom": 119}, {"atoms": "Si2–O3", "group": "OH", "length_ang": 1.667, "bond_order": 0.71, "charge": -0.91, "hydrogen_bonds_accepted": 0, "angle_from_the_leaving_atom": 121}, {"atoms": "Si2–Cl4", "group": "Cl", "length_ang": 2.499, "bond_order": 0.39, "charge": -0.64, "hydrogen_bonds_accepted": 0, "angle_from_the_leaving_atom": 86}, {"atoms": "Si2–O10", "group": "OH", "length_ang": 1.751, "bond_order": 0.57, "charge": -0.87, "hydrogen_bonds_accepted": 2, "angle_from_the_leaving_atom": 96}]}, {"point": "saddle 2", "what": "Between the two ends of its descents, Si2–N5 breaks, H11 moves from O1 to O10 and H22 moves from O10 to N5.", "unstable_mode_per_cm": "719i", "that_mode_mostly_changes": ["O10–H22", "N5–H22"], "free_energy_at_25_C_kJ_per_mol": {"ωB97M-V": 45.4, "PBE0-D3(BJ)": 43.2, "r²SCAN-D4": 35.7, "LC-ωPBE-D3(BJ)": 47.9, "CCSD(T)": 47.0, "ωB97M-V in C-PCM": 42.1}, "energy_without_thermal_terms_by_ωB97M-V_kJ_per_mol": -29.8, "centre": "Si2", "centre's_charge": 1.7, "centre's_neighbours": [{"atoms": "Si2–N5", "group": "NH₂(Si), which leaves", "length_ang": 1.935, "bond_order": 0.5, "charge": -1.02, "hydrogen_bonds_accepted": 0}, {"atoms": "Si2–O1", "group": "OH", "length_ang": 1.666, "bond_order": 0.71, "charge": -0.91, "hydrogen_bonds_accepted": 1, "angle_from_the_leaving_atom": 91}, {"atoms": "Si2–O3", "group": "OH", "length_ang": 1.737, "bond_order": 0.61, "charge": -0.89, "hydrogen_bonds_accepted": 1, "angle_from_the_leaving_atom": 176}, {"atoms": "Si2–Cl4", "group": "Cl", "length_ang": 2.208, "bond_order": 0.67, "charge": -0.48, "hydrogen_bonds_accepted": 0, "angle_from_the_leaving_atom": 87}, {"atoms": "Si2–O7", "group": "OH", "length_ang": 1.678, "bond_order": 0.69, "charge": -0.9, "hydrogen_bonds_accepted": 0, "angle_from_the_leaving_atom": 86}], "other_changing_bonds": [{"atoms": "N5–H22", "length_ang": 1.201, "bond_order": 0.53}, {"atoms": "O10–H22", "length_ang": 1.335, "bond_order": 0.33}]}, {"point": "the products' complex", "molecules": "SiH₂O₃Cl⁻ + SiH₅N + 3 H₂O", "free_energy_at_25_C_kJ_per_mol": {"ωB97M-V": -49.6, "PBE0-D3(BJ)": -51.5, "r²SCAN-D4": -57.3, "LC-ωPBE-D3(BJ)": -42.6, "CCSD(T)": -49.7, "ωB97M-V in C-PCM": -57.0}, "energy_without_thermal_terms_by_ωB97M-V_kJ_per_mol": -123.8, "centre": "Si2", "centre's_charge": 1.73, "centre's_neighbours": [{"atoms": "Si2–N5", "group": "NH₂(Si), which leaves", "length_ang": 3.701, "bond_order": 0, "charge": -1.01, "hydrogen_bonds_accepted": 1}, {"atoms": "Si2–O1", "group": "OH", "length_ang": 1.636, "bond_order": 0.75, "charge": -0.95, "hydrogen_bonds_accepted": 0}, {"atoms": "Si2–O3", "group": "OH", "length_ang": 1.641, "bond_order": 0.74, "charge": -0.94, "hydrogen_bonds_accepted": 0}, {"atoms": "Si2–Cl4", "group": "Cl", "length_ang": 2.143, "bond_order": 0.71, "charge": -0.47, "hydrogen_bonds_accepted": 0}, {"atoms": "Si2–O7", "group": "O", "length_ang": 1.58, "bond_order": 0.97, "charge": -1.09, "hydrogen_bonds_accepted": 2}]}], "barrier": {"at_25_C_kJ_per_mol": {"ωB97M-V": 76.3, "PBE0-D3(BJ)": 66.9, "r²SCAN-D4": 62.5, "LC-ωPBE-D3(BJ)": 68.2, "CCSD(T)": 78.0, "ωB97M-V in C-PCM": 77.5}, "range_over_the_methods_kJ_per_mol": 15.5, "that_range_as_percent_of_ωB97M-V's_barrier": 20, "by_ωB97M-V_it_runs": "from intermediate 1 to saddle 2", "its_parts_by_ωB97M-V_kJ_per_mol": {"energy_in_a_vacuum": 33.9, "the_continuum": 44.1, "zero_point_energy": -6.8, "thermal_enthalpy": -5.8, "minus_T_times_entropy": 11.0}, "the_same_rise_by_the_structures'_B3LYP-D4_kJ_per_mol": 66.4}, "rates": [{"celsius": 25, "barrier_by_ωB97M-V_kJ_per_mol": 76.3, "log10_of_the_rate_per_second_with_1_mol_per_L_of_etchant": {"ωB97M-V": -0.6, "PBE0-D3(BJ)": 1.1, "r²SCAN-D4": 1.8, "LC-ωPBE-D3(BJ)": 0.8, "CCSD(T)": -0.9, "ωB97M-V in C-PCM": -0.8}, "log10_of_the_dilute_rate_constant_from_the_separate_reactants_by_ωB97M-V_L_per_mol_s": 4.8}, {"celsius": 80, "barrier_by_ωB97M-V_kJ_per_mol": 77.9, "log10_of_the_rate_per_second_with_1_mol_per_L_of_etchant": {"ωB97M-V": 1.4, "PBE0-D3(BJ)": 2.8, "r²SCAN-D4": 3.5, "LC-ωPBE-D3(BJ)": 2.6, "CCSD(T)": 1.1, "ωB97M-V in C-PCM": 1.2}}], "net_reaction": {"about": "That bond's reaction with the neutral reagent, between separate molecules in the continuum with no explicit water, each at 1 mol/L but for water, which is pure. Against eight measured equilibria, ωB97M-V's net reactions are 28 kJ/mol (109%) too favourable for the four in which HF replaces a borate's OH, and 6 (47%) off on average for the rest.", "smiles": "O + O[Si](O)(Cl)N[SiH3] >> N[SiH3] + O[Si](O)(O)Cl", "free_energy_at_25_C_kJ_per_mol": {"ωB97M-V": -34.1, "PBE0-D3(BJ)": -31.5, "r²SCAN-D4": -37.3, "LC-ωPBE-D3(BJ)": -29.9, "CCSD(T)": -32.8, "ωB97M-V in C-PCM": -38.2}, "energy_without_thermal_terms_by_ωB97M-V_kJ_per_mol": -19.5}, "other_saddles_or_held_points": {"about": "These are the structures' own B3LYP-D4 energies, with no thermal terms, above the reactants' complex. None is on the paths above.", "list": [{"between": ["the products' complex", "a side reaction's product"], "is_a_saddle": true, "energy_kJ_per_mol": 33.1, "changing_bonds_ang": ["Si–Cl 2.25", "Si–N 2.37"]}, {"between": ["an adduct", "a side reaction's product"], "is_a_saddle": true, "energy_kJ_per_mol": 50.1, "changing_bonds_ang": ["O–H 1.12", "Si–Cl 2.38", "O–H 1.33"]}, {"between": ["intermediate 1", "an adduct"], "is_a_saddle": true, "energy_kJ_per_mol": 79.2, "changing_bonds_ang": ["N–H 1.22", "O–H 1.30"]}]}, "starts_in_the_search": 8636, "series": ["Si(OH)₂R–NHSiH₃, in which what changes is the group R on the centre", "SiCl(OH)₂–NHSiH₃ with each etchant"], "structures_ang": {"the separate cluster": ["O 1.765 0.213 0.268", "Si 0.550 0.442 -0.798", "O 0.817 -0.125 -2.304", "Cl 0.283 2.509 -0.977", "N -0.790 -0.360 -0.156", "Si -1.158 -0.735 1.505", "H 2.536 0.800 0.277", "H 1.335 0.393 -2.939", "H -1.511 -0.622 -0.831", "H -2.620 -0.955 1.602", "H -0.752 0.394 2.377", "H -0.455 -1.956 1.975"], "the reactants' complex": ["O -0.641 1.589 -0.760", "Si -1.220 0.976 0.577", "O -1.808 -0.559 0.492", "Cl -2.928 2.119 1.167", "N -0.140 0.979 1.916", "Si 0.240 -0.326 2.982", "O -0.812 -1.943 -1.601", "O 1.893 1.029 -1.208", "O -1.166 0.390 -3.054", "O 1.797 -1.645 -0.699", "H 0.136 -1.910 -1.329", "H -1.477 -1.116 -0.265", "H 0.342 1.858 2.107", "H -0.961 -0.866 3.671", "H 0.883 -1.469 2.276", "H 1.190 0.183 4.002", "H -0.907 -1.204 -2.248", "H 2.432 1.534 -0.582", "H 0.939 1.289 -1.010", "H -0.977 0.898 -2.205", "H -0.440 0.616 -3.652", "H 1.888 -0.666 -0.838", "H 1.735 -1.755 0.262"], "saddle 1": ["O -2.104 -1.740 0.531", "Si -0.466 -1.583 0.560", "O 0.198 -1.263 2.029", "Cl 0.114 -3.600 0.313", "N 0.243 -0.819 -0.803", "Si 0.967 -1.526 -2.221", "O 2.547 0.773 0.373", "O 0.825 2.445 1.772", "O -1.276 1.903 -1.206", "O -1.125 0.840 1.155", "H -2.552 -0.886 0.650", "H -0.060 -0.334 2.225", "H 1.870 0.171 0.006", "H 0.083 -2.495 -2.918", "H 2.231 -2.221 -1.879", "H 1.259 -0.403 -3.144", "H -0.156 0.109 -0.990", "H 0.020 1.859 1.553", "H 2.009 1.428 0.878", "H -1.310 1.528 -0.262", "H -2.070 1.562 -1.642", "H 0.662 3.283 1.313", "H -1.910 0.969 1.707"], "intermediate 1": ["O -2.082 -1.594 -0.481", "Si -0.593 -0.941 -0.098", "O -0.009 -1.202 1.441", "Cl 0.250 -3.255 -0.523", "N 0.476 -0.458 -1.378", "Si 1.218 -1.312 -2.696", "O 2.745 0.659 0.310", "O 0.753 2.316 1.433", "O -2.574 1.091 2.633", "O -1.156 0.671 0.294", "H -2.807 -0.967 -0.334", "H -0.154 -0.445 2.029", "H 2.123 0.158 -0.254", "H 0.314 -2.207 -3.458", "H 2.449 -2.050 -2.331", "H 1.637 -0.229 -3.635", "H 0.380 0.539 -1.584", "H 0.649 2.215 2.391", "H 2.150 1.286 0.778", "H -2.131 1.844 3.051", "H -2.081 0.954 1.790", "H 0.031 1.766 1.043", "H -1.587 1.160 -0.421"], "saddle 2": ["O 1.104 -0.406 0.038", "Si -0.095 0.724 0.290", "O 1.059 2.014 0.142", "Cl -1.203 1.540 -1.437", "N -1.442 -0.663 0.366", "Si -2.889 -0.435 1.359", "O -0.591 1.140 1.838", "O 2.859 2.001 -1.968", "O 2.331 -0.757 -2.379", "O 0.049 -2.601 0.983", "H 0.846 -1.338 0.326", "H 0.661 2.892 0.060", "H -1.722 -0.898 -0.592", "H -3.905 -1.406 0.876", "H -3.454 0.926 1.230", "H -2.578 -0.744 2.770", "H -0.113 1.886 2.227", "H 2.230 2.032 -1.208", "H 2.804 1.066 -2.255", "H 1.893 -0.675 -1.496", "H 3.098 -1.330 -2.225", "H -0.843 -1.647 0.705", "H -0.100 -3.319 0.349"], "the products' complex": ["O 1.589 1.101 -0.238", "Si 0.035 0.931 -0.720", "O -0.131 2.041 -1.917", "Cl -1.153 1.664 0.906", "N 2.309 -0.771 1.653", "Si 2.241 -0.133 3.272", "O -0.456 -0.534 -1.049", "O -0.097 -2.431 0.759", "O -2.507 1.793 -3.236", "O -2.731 -0.763 -2.325", "H 1.900 0.446 0.457", "H -0.977 2.006 -2.432", "H 3.214 -1.146 1.360", "H 3.216 0.979 3.376", "H 0.866 0.372 3.495", "H 2.556 -1.123 4.339", "H 1.580 -1.461 1.423", "H -0.787 -2.312 1.428", "H -0.265 -1.707 0.083", "H -2.691 0.853 -2.974", "H -2.408 1.774 -4.200", "H -1.870 -0.711 -1.797", "H -3.431 -0.867 -1.663"]}, "run_times": ["search by a learned potential (OrbMol-v2) plus a model of solvation, 3 runs (11 to 23 atoms): 106 to 1,542 s each on 16 vCPUs (AMD EPYC).", "convergence of saddles, with the descents to their ends, by B3LYP-D4 in C-PCM water, in PySCF, 7 runs (23 atoms): 427 to 1,575 s each on 8 vCPUs (AMD EPYC).", "relaxation of the lowest candidates by B3LYP-D4 in C-PCM water, in PySCF, 3 runs (23 atoms): 394 to 537 s each on 8 vCPUs (AMD EPYC).", "vibrations by B3LYP-D4 in C-PCM water, in PySCF, 5 runs (23 atoms): 565 to 878 s each on 16 vCPUs (AMD EPYC).", "relaxation of the lowest candidates by B3LYP-D4 in C-PCM water, in PySCF, 5 runs (3 to 12 atoms): 17 to 201 s each on 4 vCPUs (AMD EPYC).", "vibrations by B3LYP-D4 in C-PCM water, in PySCF, 5 runs (3 to 12 atoms): 7 to 288 s each on 4 vCPUs (AMD EPYC, Intel Xeon).", "search by a learned potential (OrbMol-v2) plus a model of solvation, 3 runs (3 to 8 atoms): 10 to 157 s each on 4 vCPUs (AMD EPYC, Intel Xeon).", "def2-TZVPD single points in PySCF, in four functionals in SMD water, and in ωB97M-V also in C-PCM and a vacuum, 10 runs (3 to 23 atoms): 18 to 911 s each on 4 vCPUs (AMD EPYC, Intel Xeon)."]}